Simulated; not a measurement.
{"formula": "BaAgB9O15", "space_group": "R3c", "property": "refractive index and optical absorption", "method": {"name": "r²SCAN by independent particles, moved to HSE06's gap, without excitons, local fields, phonons or spin–orbit coupling", "program": "dft", "known_error": "In our tests on 54 crystals with direct gaps over 1.2 eV, it missed the refractive index measured below the gap by 3% on average, while Abbe numbers were about a quarter too high, and absorption near the edge was often only half the measured."}, "notes": ["The remaining notes are on the crystal's structure and ground state.", "r²SCAN puts Cu's and Ag's filled d levels too high, so such a compound's gap is typically 0.8 to 1.5 eV too narrow, and can close."], "caution": "Some of these results are doubtful; see the notes after them.", "values": {"refractive_index_at_long_wavelengths": 1.56, "electronic_permittivity": 2.42, "refractive_index_at_589_nm": 1.57, "birefringence_at_long_wavelengths": 0.002, "birefringence_at_589_nm": 0.001, "abbe_number": 77, "onset_of_direct_absorption_at_1_per_μm_eV": 6.32, "onset_above_band_gap_eV": 0.5, "onset_of_direct_absorption_at_10_per_μm_eV": 8.14, "direct_absorption_at_589_nm_per_μm": 0, "efficiency_of_an_ideal_solar_cell_0.5_μm_thick_by_direct_absorption_percent": 0.0}, "structure": {"cell": {"a": 11.238, "c": 17.462}, "sites": [["Ag", "6a", 0, 0, 0.009], ["Ba", "6a", 0, 0, 0.2153], ["B", "18b", 0.0539, 0.4504, 0.0374], ["B", "18b", 0.1075, 0.3351, 0.7636], ["B", "18b", 0.1188, 0.3804, 0.1528], ["O", "18b", 0.0082, 0.2522, 0.1481], ["O", "18b", 0.0866, 0.4097, 0.3804], ["O", "18b", 0.094, 0.5353, 0.976], ["O", "18b", 0.1507, 0.4744, 0.0936], ["O", "18b", 0.2041, 0.4272, 0.2143]], "relaxed_in": "r²SCAN", "starting_structure": "a guess, made by putting other elements into another crystal's structure, and relaxing or resizing it with learned potentials"}, "ground_state": {"method": "r²SCAN", "program": "dft", "energy_above_hull_meV_per_atom": 0, "magnetic_order": "none"}, "notes_on_the_results": {"notes": ["Every transition is moved up by 1.42 eV, which makes the least direct gap 5.82 eV, as in HSE06. That is also its band gap.", "The transition across r²SCAN's least direct gap, at Γ, is weak: its Kane energy 2|p|²/m is 0.03 eV, as a mean over polarisations (0.04 across c and 0.00 along c). That is summed over the 2 transitions within about 0.03 eV of the lowest. The first transition at that point whose mean Kane energy is 1 eV or more lies 2.05 eV higher.", "Direct absorption that is under 1 per μm, but can still matter in a thick piece, begins at the least direct gap of 5.82 eV.", "Some polarisation reaches 1 per μm at 6.26 eV, but from 6.60 to 6.89 eV none does, and only at 6.96 eV do they all. By axis, it is first reached at 6.26 eV across c and 6.96 eV along c. In between, the strongest absorption falls back to 0.31 per μm, at 6.66 eV.", "Up to 13 eV, the mean ε₂, smoothed by 0.1 eV, has peaks of 2.4 at 10.3 eV and 2.4 at 11.9 eV.", "Spin–orbit coupling, which is left out, narrows the least direct gap by 0.10 eV, and may move the onsets by as much.", "A weaker band lies below the main absorption, and the onset at 1 per μm may be either's.", "The onsets share the error of HSE06's gap. In our tests on crystals other than halides to which it gave 4 to 6 eV, HSE06 missed 14 measured band gaps by 0.4 eV on average, nearly always too narrow, and 28 edges of absorption by as much, either way."]}, "run_times": {"this_property": ["HSE06 single point with band energies (52 atoms, 3×3×3 k-mesh, bands at 3 k-points): 73 s on 32 vCPUs (AMD EPYC).", "r²SCAN single point with independent-particle optics (52 atoms, 32 k-points, 298 bands, k·p interpolation between the k-points): 61 s on 16 vCPUs (AMD EPYC).", "r²SCAN single point with independent-particle optics (52 atoms, 32 k-points, 1 k-point for the optics, 95 empty bands): 27 s on 16 vCPUs (AMD EPYC).", "Together these used 62 vCPU-minutes."]}}